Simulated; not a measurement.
{"formula": "RaFe2Se3", "space_group": "Pm", "property": "band gap", "method": {"name": "HSE06, without phonons or spin–orbit coupling, but for the values that name the coupling", "program": "dft", "known_error": "In our tests on 44 magnetic insulators of 3d metals, HSE06 missed the measured gap, mostly an edge of absorption, by 0.7 eV on average, and was usually too wide."}, "notes": ["Whether the gap is direct is judged in the zone of the magnetic cell, which is twice as large as the crystal's primitive cell and folds its bands.", "HSE06 can open a false gap in a magnetic chalcogenide, pnictide or intermetallic compound of V, Cr, Fe, Co or Ni that is really a metal, or make a real gap far too wide: in one of our tests three times the measured one.", "That is with the moments along c, and is only an estimate, since a magnet's band edges may be other states in the two methods.", "The remaining notes are on the crystal's structure and ground state.", "The crystal's structure is within 0.1 Å of space group Amm2.", "Nearly all the compounds of Ra from which the hull is built are copies of like elements' compounds, so a missing competing phase is likelier than usual.", "r²SCAN's large moments can open a gap in a chalcogenide or pnictide of Fe, Co or Ni that is really a metal, as FeSe is, though a real gap may also be over twice as wide.", "r²SCAN+rVV10 can choose the wrong magnetic order, or give one to a crystal that really has none."], "values": {"band_gap_eV": 2.01, "gap_type": "indirect", "least_direct_gap_eV": 2.07, "band_gap_with_spin_orbit_eV": 1.99}, "structure": {"cell": {"a": 7.597, "b": 5.484, "c": 7.608, "beta": 105.38}, "sites": [["Ra", "1a", 0, 0, 0], ["Ra", "1b", 0.366, 0.5, 0.633], ["Fe", "2c", 0.5401, 0.2351, 0.1758], ["Fe", "2c", 0.8215, 0.2349, 0.459], ["Se", "1a", 0.0925, 0, 0.4866], ["Se", "1a", 0.5158, 0, 0.9057], ["Se", "1a", 0.5408, 0, 0.4548], ["Se", "1b", 0.2794, 0.5, 0.144], ["Se", "1b", 0.8032, 0.5, 0.1967], ["Se", "1b", 0.8522, 0.5, 0.719]], "relaxed_in": "r²SCAN+rVV10", "starting_structure": "a calculated one, made by putting other elements into a structure from the Materials Project or the Crystallography Open Database, with its cell estimated from like compounds, by learned potentials and a fit to DFT's volumes"}, "ground_state": {"method": "r²SCAN+rVV10", "program": "dft", "energy_above_hull_meV_per_atom": 0, "band_gap_eV": 0.96, "band_gap_with_spin_orbit_eV": 0.94, "magnetic_order": "antiferromagnetic"}, "notes_on_the_results": {"notes": ["The gap with spin–orbit coupling is HSE06's, less the 0.02 eV that the coupling takes from the gap in r²SCAN+rVV10 on this structure.", "The remaining notes are on the crystal's structure and ground state.", "The crystal's relaxation began in space group Cmcm with 12 atoms in the primitive cell, and didn't keep that symmetry."]}, "run_times": {"this_property": ["HSE06 single point with band energies (24 atoms, 9 k-points, bands at 3 k-points, spin-polarised): 3.3 min on 32 vCPUs (Intel Xeon)."]}}